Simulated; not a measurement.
{"formula": "C14H8N4S6", "space_group": "P-1", "property": "Bader charges", "method": {"name": "r²SCAN+rVV10, with Bader's analysis of the density", "program": "our DFT code", "known_error": "In our tests on over 100 crystals, our DFT code's and VASP's mean charges of an element differed by 0.01 e in the median, and by about 0.3 e at most, in perchlorates, where our DFT code's match a calculation with all the electrons."}, "notes": ["Sites are numbered by element in the order of the structure's list, and are given only where an element's atoms differ by 0.05 e or more.", "A Bader charge is not an oxidation state: in a salt it's usually smaller, and in an alloy it also counts how the atoms share the space.", "Our own script averages the atoms' charges, and gives any maximum of the density on a bond between two like atoms of a non-metal or metalloid to those atoms."], "caution": "The crystal's structure or ground state is in some doubt; see the notes after the results.", "structure": {"cell": {"a": 7.166, "b": 8.2, "c": 15.253, "alpha": 82.57, "beta": 77.01, "gamma": 73.09}, "sites": [["C", "2i", 0.0134, 0.2493, 0.0071], ["C", "2i", 0.0167, 0.9378, 0.2124], ["C", "2i", 0.0453, 0.8544, 0.1334], ["C", "2i", 0.0955, 0.2708, 0.0749], ["C", "2i", 0.1577, 0.3708, 0.2179], ["C", "2i", 0.1383, 0.4286, 0.6597], ["C", "2i", 0.1775, 0.6402, 0.5307], ["C", "2i", 0.2224, 0.7446, 0.0976], ["C", "2i", 0.2472, 0.561, 0.6124], ["C", "2i", 0.3179, 0.0568, 0.3905], ["C", "2i", 0.3293, 0.2533, 0.1856], ["C", "2i", 0.3698, 0.1586, 0.4473], ["C", "2i", 0.3888, 0.701, 0.1388], ["C", "2i", 0.4854, 0.0048, 0.309], ["H", "2i", 0.1555, 0.331, 0.6141], ["H", "2i", 0.1794, 0.1285, 0.3693], ["H", "2i", 0.2017, 0.3669, 0.7184], ["H", "2i", 0.2296, 0.6617, 0.6566], ["H", "2i", 0.2904, 0.9419, 0.43], ["H", "2i", 0.4066, 0.4981, 0.5946], ["H", "2i", 0.3748, 0.0602, 0.6691], ["H", "2i", 0.4498, 0.9192, 0.2702], ["N", "2i", 0.0099, 0.9914, 0.723], ["N", "2i", 0.1167, 0.7036, 0.467], ["N", "2i", 0.4203, 0.2372, 0.4905], ["N", "2i", 0.4767, 0.3363, 0.8254], ["S", "2i", 0.0358, 0.5889, 0.8411], ["S", "2i", 0.1296, 0.491, 0.3084], ["S", "2i", 0.1518, 0.1121, 0.9214], ["S", "2i", 0.2365, 0.6503, 0], ["S", "2i", 0.3406, 0.1652, 0.0845], ["S", "2i", 0.4604, 0.8142, 0.7658]], "relaxed_in": "r²SCAN+rVV10", "starting_structure": "a measured one from the Crystallography Open Database"}, "values": {"mean_charges_e": {"C": 0.19, "H": 0.1, "N": -1.26, "S": 0.26}, "charges_of_unlike_sites_e": {"C1": -0.28, "C2": 0.96, "C3": -0.02, "C4": -0.29, "C5": -0.33, "C6": -0.1, "C7": 0.96, "C8": -0.02, "C9": 0.11, "C10": 0.11, "C11": -0.26, "C12": 0.96, "C13": 0.97, "C14": -0.08, "H1": 0.13, "H2": 0.1, "H3": 0.07, "H4": 0.1, "H5": 0.13, "H6": 0.12, "H7": 0.08, "H8": 0.08, "N1": -1.2, "N2": -1.31, "N3": -1.33, "N4": -1.21, "S1": 0.29, "S2": 0.24, "S3": 0.34, "S4": 0.33, "S5": 0.22, "S6": 0.14}, "mean_basin_volumes_Å3": {"C": 9.4, "H": 6.0, "N": 22.2, "S": 23.2}}, "ground_state": {"method": "r²SCAN+rVV10", "program": "our DFT code", "energy_above_hull_meV_per_atom": 364, "magnetic_order": "none"}, "notes_on_the_results": {"notes": ["The basins leave out 2% of the cell, where the density is under 0.001 electrons per bohr³.", "The remaining notes are on the crystal's structure and ground state.", "Its volume ends 6% smaller than in the measured structure from which it began. The calculation leaves out thermal and zero-point expansion.", "In our tests on crystals of molecules, so narrow a gap in r²SCAN+rVV10 was typically 25 to 40% narrower than HSE06's, which may itself be too narrow."]}, "run_times": {"this_property": ["Our DFT code, r²SCAN+rVV10 single point with Bader charges (64 atoms, 60 k-points): 39 s on 16 vCPUs (AMD EPYC)."]}}